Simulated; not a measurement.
{"series": "Ions by the loss of CO from MH(CO)4, in the gas", "what_changes": "the central atom, M", "about": "These values are gathered from the members' own records, and the series may have further members that aren't given here. A pair of members is compared in the methods that have both. The methods disagree on it if two put it in opposite orders, each by more than any stated margin, and it's otherwise too close to tell if one is within that margin. Signs are counted likewise. A percentage is null where the mean size is within the margin. Agreement between methods doesn't show that they're right.", "quantities": [{"quantity": "the threshold at 0 K of dissociative ionisation, in eV", "methods_and_checks": ["A threshold is the least energy that an electron has to bring for the parts at rest, with no barrier or resonance calculated, and a negative one means that the step gives out energy. Single points in PySCF, in a triple-zeta basis with diffuse functions (quadruple zeta for CCSD(T)), on ωB97X-D3(BJ) structures, with a shared spin–orbit shift and, unless the value is vertical, zero-point energy. A member may never have been made. Each ion has the lowest form that any start reached. Other isomers weren't searched for, and may lie lower. The check that follows covers only the members that are marked as within it. On 16 measured thresholds of dissociative ionisation (of halomethanes, three hydrides and three carbonyls), ωB97M-V is off by a mean of 0.25 eV (2.1%), which passes the limit of 3% that was set beforehand, as do its trends."], "members": [{"member": "e⁻ + MoH(CO)4 → MoH(CO)3⁺ + CO + 2 e⁻", "ωB97M-V": 8.5, "PBE0-D3(BJ)": 8.89, "r²SCAN-D4": 9.06, "B2GP-PLYP-D3(BJ)": 8.87, "CCSD(T)": 8.66}, {"member": "e⁻ + MnH(CO)4 → MnH(CO)3⁺ + CO + 2 e⁻", "note": "The methods disagree on the spin of MnH(CO)3⁺: the quartet is lower in PBE0-D3(BJ) and r²SCAN-D4, by up to 0.36 eV. The relaxed MnH(CO)3⁺ is taken as the sextet in every method. ωB97M-V is 0.63 eV from CCSD(T) for this value, so the main value is unsure. Its own record has more doubts.", "ωB97M-V": 8.06, "PBE0-D3(BJ)": 8.74, "r²SCAN-D4": 10.01, "B2GP-PLYP-D3(BJ)": 9.56, "CCSD(T)": 8.69}, {"member": "e⁻ + FeH(CO)4 → FeH(CO)3⁺ + CO + 2 e⁻", "note": "ωB97M-V lies 0.51 eV outside the other functionals' range for this value, so the main value is unsure. In smaller compounds of transition metals where it did so, CCSD(T) usually lay towards the others.", "ωB97M-V": 8.64, "PBE0-D3(BJ)": 9.15, "r²SCAN-D4": 10.01, "B2GP-PLYP-D3(BJ)": 10.36}, {"member": "e⁻ + RuH(CO)4 → RuH(CO)3⁺ + CO + 2 e⁻", "note": "ωB97M-V lies 0.42 eV outside the other functionals' range for this value, so the main value is unsure. In smaller compounds of transition metals where it did so, CCSD(T) usually lay towards the others.", "ωB97M-V": 8.46, "PBE0-D3(BJ)": 8.88, "r²SCAN-D4": 9.09, "B2GP-PLYP-D3(BJ)": 8.91}, {"member": "e⁻ + CoH(CO)4 → CoH(CO)3⁺ + CO + 2 e⁻", "note": "ωB97M-V lies 0.48 eV outside the other functionals' range for this value, so the main value is unsure. In smaller compounds of transition metals where it did so, CCSD(T) usually lay towards the others. The double hybrid lies 1.02 eV outside the other functionals' range for this value. Either side may be wrong, as where one determinant describes a species badly.", "ωB97M-V": 8.53, "PBE0-D3(BJ)": 9.02, "r²SCAN-D4": 9.83, "B2GP-PLYP-D3(BJ)": 10.84}, {"member": "e⁻ + RhH(CO)4 → RhH(CO)3⁺ + CO + 2 e⁻", "note": "ωB97M-V lies 0.43 eV outside the other functionals' range for this value, so the main value is unsure. In smaller compounds of transition metals where it did so, CCSD(T) usually lay towards the others.", "ωB97M-V": 8.85, "PBE0-D3(BJ)": 9.28, "r²SCAN-D4": 9.64, "B2GP-PLYP-D3(BJ)": 9.58}, {"member": "e⁻ + IrH(CO)4 → IrH(CO)3⁺ + CO + 2 e⁻", "note": "ωB97M-V lies 0.48 eV outside the other functionals' range for this value, so the main value is unsure. In smaller compounds of transition metals where it did so, CCSD(T) usually lay towards the others.", "ωB97M-V": 9.46, "PBE0-D3(BJ)": 9.94, "r²SCAN-D4": 10.19, "B2GP-PLYP-D3(BJ)": 10.01}], "agreement": {"margin": 0.05, "all methods": {"on_each_member's_sign": {"agree": 7, "disagree": 0}, "on_each_pair's_order": {"agree": 9, "disagree": 9, "too_close_to_tell": 3}}, "PBE0-D3(BJ) against ωB97M-V": {"on_each_member's_sign": {"agree": 7, "disagree": 0}, "on_each_pair's_order": {"agree": 19, "disagree": 0, "too_close_to_tell": 2}, "mean_difference": 0.486, "mean_absolute_difference_as_percent_of_the_mean_size": 5.6, "mean_absolute_difference_in_changes_between_members_as_percent_of_their_mean_size": 21.7}, "r²SCAN-D4 against ωB97M-V": {"on_each_member's_sign": {"agree": 7, "disagree": 0}, "on_each_pair's_order": {"agree": 12, "disagree": 6, "too_close_to_tell": 3}, "mean_difference": 1.05, "mean_absolute_difference_as_percent_of_the_mean_size": 12.1, "mean_absolute_difference_in_changes_between_members_as_percent_of_their_mean_size": 121.5}, "B2GP-PLYP-D3(BJ) against ωB97M-V": {"on_each_member's_sign": {"agree": 7, "disagree": 0}, "on_each_pair's_order": {"agree": 11, "disagree": 7, "too_close_to_tell": 3}, "mean_difference": 1.09, "mean_absolute_difference_as_percent_of_the_mean_size": 12.6, "mean_absolute_difference_in_changes_between_members_as_percent_of_their_mean_size": 181.8}, "CCSD(T) against ωB97M-V": {"on_each_member's_sign": {"agree": 2, "disagree": 0}, "on_each_pair's_order": {"agree": 0, "disagree": 0, "too_close_to_tell": 1}, "mean_difference": 0.395, "mean_absolute_difference_as_percent_of_the_mean_size": 4.8, "mean_absolute_difference_in_changes_between_members_as_percent_of_their_mean_size": 106.8}}}, {"quantity": "the threshold at 0 K of dissociative attachment, with the electron on what remains, in eV", "methods_and_checks": ["A threshold is the least energy that an electron has to bring for the parts at rest, with no barrier or resonance calculated, and a negative one means that the step gives out energy. Single points in PySCF, in a triple-zeta basis with diffuse functions (quadruple zeta for CCSD(T)), on ωB97X-D3(BJ) structures, with a shared spin–orbit shift and, unless the value is vertical, zero-point energy. A member may never have been made. Each ion has the lowest form that any start reached. Other isomers weren't searched for, and may lie lower. Thresholds of attachment aren't checked against measurements."], "members": [{"member": "e⁻ + MoH(CO)4 → MoH(CO)3⁻ + CO", "ωB97M-V": -1.37, "PBE0-D3(BJ)": -1.29, "r²SCAN-D4": -1.33, "B2GP-PLYP-D3(BJ)": -1.59, "CCSD(T)": -1.64}, {"member": "e⁻ + MnH(CO)4 → MnH(CO)3⁻ + CO", "note": "The double hybrid lies 1.32 eV outside the other functionals' range for this value. Either side may be wrong, as where one determinant describes a species badly. In ωB97M-V, MnH(CO)3⁻ is a mixture of spins (⟨S²⟩ is 1.44, against 0.75 for a pure doublet), and no energy is corrected for that.", "ωB97M-V": -0.12, "PBE0-D3(BJ)": -0.22, "r²SCAN-D4": -0.08, "B2GP-PLYP-D3(BJ)": 1.24, "CCSD(T)": 0.16}, {"member": "e⁻ + FeH(CO)4 → FeH(CO)3⁻ + CO", "note": "The methods disagree on the spin of FeH(CO)3⁻: the singlet is lower in B2GP-PLYP-D3(BJ), by up to 0.49 eV. The relaxed FeH(CO)3⁻ is taken as the triplet in every method. The double hybrid lies 1.51 eV outside the other functionals' range for this value. Either side may be wrong, as where one determinant describes a species badly. Its own record has more doubts.", "ωB97M-V": -0.35, "PBE0-D3(BJ)": -0.32, "r²SCAN-D4": -0.27, "B2GP-PLYP-D3(BJ)": 1.24}, {"member": "e⁻ + RuH(CO)4 → RuH(CO)3⁻ + CO", "ωB97M-V": -0.69, "PBE0-D3(BJ)": -0.67, "r²SCAN-D4": -0.75, "B2GP-PLYP-D3(BJ)": -1.05}, {"member": "e⁻ + CoH(CO)4 → CoH(CO)3⁻ + CO", "note": "The double hybrid lies 1.77 eV outside the other functionals' range for this value. Either side may be wrong, as where one determinant describes a species badly. In the reference determinant of B2GP-PLYP-D3(BJ), CoH(CO)3⁻ is a mixture of spins (⟨S²⟩ is 1.42, against 0.75 for a pure doublet), which makes B2GP-PLYP-D3(BJ) less sure.", "ωB97M-V": -0.22, "PBE0-D3(BJ)": -0.22, "r²SCAN-D4": -0.27, "B2GP-PLYP-D3(BJ)": 1.56}, {"member": "e⁻ + RhH(CO)4 → RhH(CO)3⁻ + CO", "ωB97M-V": -0.33, "PBE0-D3(BJ)": -0.39, "r²SCAN-D4": -0.52, "B2GP-PLYP-D3(BJ)": -0.43}, {"member": "e⁻ + IrH(CO)4 → IrH(CO)3⁻ + CO", "ωB97M-V": -0.19, "PBE0-D3(BJ)": -0.17, "r²SCAN-D4": -0.21, "B2GP-PLYP-D3(BJ)": -0.12}], "agreement": {"margin": 0.05, "all methods": {"on_each_member's_sign": {"agree": 4, "disagree": 3}, "on_each_pair's_order": {"agree": 14, "disagree": 3, "too_close_to_tell": 4}}, "PBE0-D3(BJ) against ωB97M-V": {"on_each_member's_sign": {"agree": 7, "disagree": 0}, "on_each_pair's_order": {"agree": 17, "disagree": 0, "too_close_to_tell": 4}, "mean_difference": -0.00143, "mean_absolute_difference_as_percent_of_the_mean_size": 9.5, "mean_absolute_difference_in_changes_between_members_as_percent_of_their_mean_size": 15.2}, "r²SCAN-D4 against ωB97M-V": {"on_each_member's_sign": {"agree": 7, "disagree": 0}, "on_each_pair's_order": {"agree": 18, "disagree": 0, "too_close_to_tell": 3}, "mean_difference": -0.0229, "mean_absolute_difference_as_percent_of_the_mean_size": 14.7, "mean_absolute_difference_in_changes_between_members_as_percent_of_their_mean_size": 22.5}, "B2GP-PLYP-D3(BJ) against ωB97M-V": {"on_each_member's_sign": {"agree": 4, "disagree": 3}, "on_each_pair's_order": {"agree": 16, "disagree": 2, "too_close_to_tell": 3}, "mean_difference": 0.589, "mean_absolute_difference_as_percent_of_the_mean_size": 167.6, "mean_absolute_difference_in_changes_between_members_as_percent_of_their_mean_size": 235.7}, "CCSD(T) against ωB97M-V": {"on_each_member's_sign": {"agree": 1, "disagree": 1}, "on_each_pair's_order": {"agree": 1, "disagree": 0}, "mean_difference": 0.005, "mean_absolute_difference_as_percent_of_the_mean_size": 36.9, "mean_absolute_difference_in_changes_between_members_as_percent_of_their_mean_size": 44.0}}}]}